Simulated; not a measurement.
{"formula": "Ca2MnO3(PO4)", "space_group": "Cm", "property": "electric field gradients and quadrupole couplings", "method": {"name": "r²SCAN+U (U = 1.7 eV on Mn)", "program": "dft", "known_error": "In our tests on 74 crystals, none a known magnet or with a U, 83 quadrupole couplings lay typically 10% from the measured ones, but small ones can be far off, and in four salts with nearly degenerate d orbitals Fe's Mössbauer splittings were mostly 1.6 to 3 times too large."}, "notes": ["The gradients are for atoms at rest. Vzz is the tensor's principal value of largest size. A coupling is the size of eQVzz/h, for the isotope's tabulated quadrupole moment Q (Stone, IAEA, INDC(NDS)-0833, 2021). A site's number counts its element's sites in the structure's order.", "The gradients are those of the magnetic state, whose order, uneven filling of the orbitals or slight distortion can give a site a gradient or an asymmetry that the structure's symmetry forbids. Where it makes a site's atoms differ, the largest is given. An NQR line leaves out the hyperfine field of that order, which would split it.", "The remaining notes are on the crystal's structure and ground state.", "In our tests on oxides, the gap in r²SCAN with a U missed measured ones by 0.5 eV on average, and was about as often too wide as too narrow.", "r²SCAN+U can choose the wrong magnetic order, or give one to a crystal that really has none."], "caution": "The crystal's structure or ground state is in some doubt; see the notes after the results.", "structure": {"cell": {"a": 6.995, "b": 9.161, "c": 4.756, "beta": 100.64}, "sites": [["Ca", "4b", 0, 0.1949, 0], ["Mn", "2a", 0.287, 0, 0.5837], ["P", "2a", 0.7269, 0, 0.4155], ["O", "2a", 0.1526, 0, 0.2586], ["O", "2a", 0.534, 0, 0.5433], ["O", "2a", 0.8879, 0, 0.6814], ["O", "4b", 0.2318, 0.3622, 0.2339], ["O", "4b", 0.2647, 0.1526, 0.7644]], "relaxed_in": "r²SCAN+U (U = 1.7 eV on Mn)", "starting_structure": "a calculated one from the Open Quantum Materials Database"}, "values": {"sites": {"Ca": {"Vzz_1e21_V_per_m2": 2.41, "asymmetry": 0.78, "isotope": "43Ca", "quadrupole_coupling_size_MHz": 2.38, "highest_NQR_line_MHz": 0.476}, "Mn": {"Vzz_1e21_V_per_m2": 2.42, "asymmetry": 0.39, "Vzz_axis": "towards a neighbouring O", "isotope": "55Mn", "quadrupole_coupling_size_MHz": 19.3, "highest_NQR_line_MHz": 5.63}, "P": {"Vzz_1e21_V_per_m2": 4.31, "asymmetry": 0.13}, "O1": {"Vzz_1e21_V_per_m2": 7.5, "asymmetry": 0.19, "isotope": "17O", "quadrupole_coupling_size_MHz": 4.64, "highest_NQR_line_MHz": 1.38}, "O2": {"Vzz_1e21_V_per_m2": 13.3, "asymmetry": 0.04, "isotope": "17O", "quadrupole_coupling_size_MHz": 8.23, "highest_NQR_line_MHz": 2.47}, "O3": {"Vzz_1e21_V_per_m2": 8.93, "asymmetry": 0.09, "isotope": "17O", "quadrupole_coupling_size_MHz": 5.53, "highest_NQR_line_MHz": 1.66}, "O4": {"Vzz_1e21_V_per_m2": 8.86, "asymmetry": 0.33, "isotope": "17O", "quadrupole_coupling_size_MHz": 5.48, "highest_NQR_line_MHz": 1.61}, "O5": {"Vzz_1e21_V_per_m2": 7.84, "asymmetry": 0.22, "isotope": "17O", "quadrupole_coupling_size_MHz": 4.85, "highest_NQR_line_MHz": 1.44}}}, "ground_state": {"method": "r²SCAN+U", "program": "dft", "energy_above_hull_meV_per_atom": 141, "magnetic_order": "antiferromagnetic"}, "notes_on_the_results": {"notes": ["By Löwdin's projections, Mn's d orbitals hold 5.04 electrons, and dxy + dx²−y² − (dxz + dyz)/2 − dz² is −0.01, with z along the axis of Vzz. These counts move charge from anions to cations, so they compare only between sites with like neighbours, and to about 0.03 electron. A positive imbalance makes Vzz more positive, but uneven p orbitals, which aren't counted, often outweigh it.", "The remaining notes are on the crystal's structure and ground state.", "The electrons with a U may settle in several states, and this is the lowest that a search found in this cell."]}, "run_times": {"this_property": ["r²SCAN+U single point with electric field gradients (22 atoms, 144 k-points, spin-polarised): 32 s on 16 vCPUs (AMD EPYC).", "r²SCAN+U single point (22 atoms, 144 k-points, spin-polarised): 39 s on 16 vCPUs (AMD EPYC).", "Together these used 19 vCPU-minutes."]}}